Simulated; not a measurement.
{"formula": "Y4SnSbTe2", "space_group": "P2/m", "property": "optical response and colour of a metal", "method": {"name": "r²SCAN+rVV10", "program": "dft", "known_error": "In our tests on 21 metals, its reflectance near 633 nm missed the measured one by 4 percentage points in the median, but by 19 to 28 in copper, TiN and AuAl₂, and in an earlier test by 38 in VN."}, "notes": ["The spectrum is that of independent particles, without local fields or spin–orbit coupling. The free electrons' damping isn't calculated, but taken as 0.1 eV. The transitions between bands are smeared by 0.1 eV, and their lifetimes, which would smooth peaks and dips, are left out.", "A reflectance is a flat surface's at normal incidence, and the colour is that of its mirror reflection in daylight. They and ε are means over polarisations. The film is free-standing and has that mean ε, and the sunlight is AM1.5G. The sphere is far smaller than the wavelength, and a value for a range is a mean over photon energy.", "The lowest plasmon is taken as the first energy at which ε₁ rises through zero with an ε₂ under 2, or under 5 if that zero is sharp. The strongest peak of energy loss can lie far higher. Over 8 eV ε₁ often grazes zero, so the plasmon can be many eV wide, and another zero could have counted. Its energy hasn't been tested against measurement."], "values": {"unscreened_plasma_energy_of_free_electrons_eV": 3.51, "least_unscreened_plasma_energy_over_polarisations_eV": 3.46, "polarisation_of_plasmon_and_onset": "none, as they are those of the mean ε", "lowest_plasmon_eV": 15.31, "interband_onset_eV": null, "reflectance_percent": {"450 nm": 34, "550 nm": 36, "633 nm": 36, "650 nm": 36}, "permittivity_at_633_nm": {"ε1": 7.1, "ε2": 9.7}, "interband_ε2": {"0.5 eV": 1.8, "0.75 eV": 1.4, "1 eV": 3.6, "1.25 eV": 6.8, "1.5 eV": 8.8, "2 eV": 9.6, "3 eV": 8.6, "5 eV": 8.9}, "colour_CIELAB": {"L*": 66, "a*": -1, "b*": 2, "C*": 3}, "sunlight_absorbed_by_an_opaque_piece_percent": 62, "daylight_through_a_10_nm_film_percent": 40, "width_of_hyperbolic_range_eV": 0.0, "absorption_of_a_small_sphere_in_water_um2_per_um3": {"400 to 700 nm": 14, "700 to 1350 nm": 6.5}, "mean_interband_ε2_from_800_to_2500_nm": 4.4}, "structure": {"cell": {"a": 7.575, "b": 4.37, "c": 7.579, "beta": 109.48}, "sites": [["Y", "2m", 0.2509, 0, 0.7633], ["Y", "2n", 0.2426, 0.5, 0.2363], ["Sn", "1a", 0, 0, 0], ["Sb", "1e", 0.5, 0.5, 0], ["Te", "1f", 0, 0.5, 0.5], ["Te", "1g", 0.5, 0, 0.5]], "relaxed_in": "r²SCAN+rVV10", "starting_structure": "a guess, made by putting other elements into a known structure and scaling its cell"}, "ground_state": {"method": "r²SCAN+rVV10", "program": "dft", "energy_above_hull_meV_per_atom": 1, "magnetic_order": "none"}, "notes_on_the_results": {"notes": ["The free electrons' plasma energy is 3.51 eV (3.5 along b, 3.5 at 7° from a and 3.5 nearly perpendicular to the ab plane). The mean ε₁ first rises through zero at 0.88 eV, but with an ε₂ of 4.5 that is too damped to count as a plasmon. With such a loss a zero counts only if its width is under a fifth of its energy, and this one's width is 0.24 eV, which depends on the assumed damping. The lowest zero that is sharp, or has little loss, is the plasmon at 15.31 eV.", "Up to 8 eV, the mean ε₂ of the transitions between bands has local peaks of 9.7 at 2.2 eV and 9.8 at 4.6 eV. It is already over 1 at 0.3 eV, the lowest energy that is looked at, so no onset is given. A clear window, in which it stays under 1 just above the plasmon, is looked for only where the plasmon lies under 5 eV.", "At 633 nm, depending on the polarisation, the reflectance runs from 34 to 37%, a contrast of 3 points.", "Between 0.5 and 5 eV, a small sphere of it in water absorbs with its most prominent peak at 0.82 eV, where its cross-section for each volume is 22 μm² per μm³ and ε is −3.1 + 2.6i for the polarisation that absorbs most. By 5 eV that cross-section has risen further, to 49. The sphere's plasmon needs ε₁ near −3.5 and a small ε₂.", "From 5.54 eV to 5.71 eV, ε₁ is negative for one polarisation and positive for another, and that is the widest of several such stretches. But to count as hyperbolic it has to be larger in size than ε₂ in both, and no such range is 0.05 eV wide. Within that stretch it comes nearest at 5.62 eV, where ε is −0.50 + 8.8i along a and 0.43 + 7.9i perpendicular to the ab plane."]}, "run_times": {"this_property": ["r²SCAN+rVV10 single point with independent-particle optics (8 atoms, 250 k-points, 139 bands, k·p interpolation between the k-points): 49 s on 16 vCPUs (AMD EPYC)."]}}